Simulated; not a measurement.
{"formula": "HfO2", "space_group": "P2_1/c", "property": "the gap in a hybrid made for molecules, with unscreened exchange at long range", "method": {"name": "a long-range corrected hybrid, starting from the crystal as relaxed in r²SCAN", "program": "dft", "settings": {"hybrid": "LC-wPBE"}, "run_in": "LC-ωPBE", "as_run": ["The DFT code calculated the crystal as relaxed in r²SCAN, with no atom moved, in LC-ωPBE, which has no exact exchange at short range and 100% at long range, on PBE."], "in_general": "CAM-B3LYP (Yanai et al., 2004) and LC-ωPBE (Vydrov and Scuseria, 2006) lack a crystal's screening. Spin–orbit coupling and zero-point motion are left out. Allowing for those, in our tests CAM-B3LYP's gaps were 1 to 3 eV too wide in semiconductors and main-group oxides, and LC-ωPBE's 4 to 5, reaching 5 and 7 with partly filled d shells. CAM-B3LYP was within about 1 eV in alkali halides and alkaline-earth fluorides. The DFT code gives the levels and the moments. Our own scripts find the band edges, taking levels between the k-mesh's points from a like hybrid of shorter range."}, "notes": ["The DFT code calculated the crystal as relaxed in r²SCAN, with no atom moved, in LC-ωPBE, which has no exact exchange at short range and 100% at long range, on PBE."], "structure": {"cell": {"a": 5.114, "b": 5.181, "c": 5.296, "beta": 99.49}, "sites": [["Hf", "4e", 0.2238, 0.0419, 0.2919], ["O", "4e", 0.0521, 0.7424, 0.5214], ["O", "4e", 0.4302, 0.1665, 0.6558]], "relaxed_in": "r²SCAN", "starting_structure": "a measured one from the Crystallography Open Database"}, "values": {"band_gap_by_LC-ωPBE_in_eV": 11.32}, "notes_on_the_results": {"notes": ["Band gap (LC-ωPBE): 11.32 eV, indirect, from Γ to the zone-boundary point k = (0.5, 0, 0). The least direct gap is 11.40 eV, at a point near k = (0.45, 0, 0.13). r²SCAN's own gap is 4.59 eV, and its least direct gap is 4.66 eV. Here k is in the reciprocal axes of the conventional cell."]}, "run_times": {"this_calculation": ["LC-ωPBE single point (12 atoms, 40 k-points): 19 s on 16 vCPUs (AMD EPYC).", "The DFT code, double-range-separated hybrid single point with band energies (12 atoms, 40 k-points, bands at 5 k-points): 51 s on 16 vCPUs (Intel Xeon).", "Together these used 19 vCPU-minutes."]}}